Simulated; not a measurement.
{"formula": "Ba2GeSb4S10", "space_group": "P4_2/mbc", "property": "point defect", "of": {"defect": "Ge on Sb's site", "site": ["Sb", "8h", 0.1309, 0.4126, 0]}, "method": {"name": "r²SCAN+rVV10 supercell at one k-point, searched from several starting structures in PBEsol, corrected for its size, and set against HSE06's band edges", "program": "VASP 6.6.1, with our DFT code for the band edges and the permittivity, and pydefect 0.10.1 for the correction", "known_error": "This sort of defect wasn't checked systematically, but donors' levels deeper than 0.1 eV were 0.4 eV from measured ones on average, and anion vacancies' 0.6 eV, and localised holes were up to 0.8 eV too deep; formation energies were 0.5 eV off for Schottky and Frenkel pairs, nearly all in halides, and a like calculation of neutral oxygen vacancies was 0.8 eV off."}, "notes": ["The remaining notes are on the crystal's structure and ground state.", "The gap in r²SCAN+rVV10 is typically 20 to 30% too narrow, by our tests."], "caution": "Some of these results are doubtful; see the notes after them.", "structure": {"cell": {"a": 11.393, "c": 13.569}, "sites": [["Ba", "8g", 0.2334, 0.7334, 0.25], ["Ge", "4b", 0, 0, 0.25], ["Sb", "8h", 0.039, 0.845, 0], ["Sb", "8h", 0.1309, 0.4126, 0], ["S", "8h", 0.2306, 0.7437, 0], ["S", "16i", 0.0192, 0.1531, 0.3492], ["S", "16i", 0.021, 0.3185, 0.1335]], "relaxed_in": "r²SCAN+rVV10", "starting_structure": "a measured one from the Crystallography Open Database"}, "values": {"host_band_gap_eV": 1.85, "stable_charges": [1, 0, -1], "transition_levels": [{"charges": "+1/0", "above_valence_band_eV": 0.54, "below_conduction_band_eV": 1.32}, {"charges": "0/-1", "above_valence_band_eV": 0.56, "below_conduction_band_eV": 1.3, "kind": "hole localised at the defect"}], "formation_energy_with_fermi_level_at_valence_band_top_eV": {"+1": 0.23, "0": 0.77, "-1": 1.33}, "formation_energy_with_fermi_level_in_mid_gap_eV": 0.4, "growth_for_these_energies": {"favours_the_defect": "most", "chemical_potentials_from_elements_at_0_K_eV": {"Ge": -0.16, "Sb": 0.0}, "in_equilibrium_with": ["elemental Sb", "solid BaGe₂S₅ from the Materials Project"]}, "opposite_growth": {"chemical_potentials_from_elements_at_0_K_eV": {"Ge": -1.35, "Sb": -0.8}, "in_equilibrium_with": ["elemental S", "solid Sb₂S₃ from the Materials Project", "solid BaSb₂S₄ from the Materials Project"], "adds_to_formation_energy_eV": 0.39}, "unpaired_electrons": {"+1": 0, "0": 1, "-1": 0}}, "ground_state": {"method": "r²SCAN+rVV10", "program": "our DFT code", "energy_above_hull_meV_per_atom": 0, "magnetic_order": "none"}, "notes_on_the_results": {"notes": ["Charges from +1 to −1 were calculated, in a supercell of 68 atoms whose images lie 11.4 Å apart. There, at one mean-value k-point, away from Γ, VASP relaxed ten defect structures with PBEsol, and then, with r²SCAN+rVV10, the best at each charge that the defect held. A relaxation stops, often at its first step in the second functional, once it is predicted to gain under 4 meV more in the first or 8 meV in the second, and that gain is counted. One that runs out of steps may have up to 50 meV left. The size correction (after Kumagai and Oba) uses a static permittivity of 18 to 26 by axis. Of two sites it is on the one that is lowest at a charge of −1, by 0.18 eV in PBEsol. Its other charges were started only there, and on another site its levels may differ.", "Aligned by the mean electrostatic potential, HSE06's valence-band top lies 0.27 eV below r²SCAN+rVV10's, and its conduction-band bottom 0.18 eV above r²SCAN+rVV10's, whose gap is 1.41 eV with the supercell's settings. These values leave out spin–orbit coupling, which hardly changes the ground state's gap. Unless it is said below, a deep level stays put while those edges move, so its depth changes by that edge's shift.", "At the level (0/−1) the hole is localised on and around one Ge (one with 3 S neighbours). Its energy is taken from the orbital that it empties, in the distorted cell with that orbital filled, since r²SCAN would spread it out, and moves with the valence-band top from r²SCAN to HSE06. In our tests holes that spread this far over their neighbours came out 0.2 to 0.3 eV too deep in a cell of the usual size.", "At a charge of −1, it has 3 S at 2.42 Å, where Sb had 3 S at 2.45 to 2.49 Å. At a charge of +1, it has 3 S at 2.11 to 2.20 Å, where Sb had 3 S at 2.45 to 2.49 Å, and lies 1.0 Å off the site. At a charge of 0 the defect has the localised hole. 38% of its orbital is on one Ge, with 44% in all on three S nearby. The Ge's 3 bonds to S, of 2.42 Å, shorten by 0.14 Å. The Ge moves 0.29 Å relative to those neighbours.", "The following capture's numbers are only for information, and aren't settled, since the carrier is loosely trapped, and in GaN such a one's emission came out 0.8 eV too low. At a charge of 0 the defect can capture an electron from the conduction-band bottom, which frees 1.30 eV. The atoms then move, by 4.4 amu^½ Å in mass-weighted distance, and give 0.67 eV to phonons, so the emission peaks at 0.63 eV. Of that relaxation, 0.16 eV is the correction for the cell's size, mostly for the ions' polarisation beyond it. The motion and its forces are only those within the cell. By the forces that set off that motion, the phonons' mean energy is 31 meV, and so the Huang–Rhys factor is 22. That makes the band 0.34 eV wide at half its height in the cold, and 0.46 eV at 300 K. The two states' parabolas cross 0.15 eV up, which is the classical barrier to capture without light. Any error in HSE06's gap passes into these energies.", "With the Fermi level less than 0.52 eV below the conduction-band bottom its energy is below zero, so it would form until it had pushed the Fermi level back.", "The charge 0 is stable by only 0.01 eV, which is within this method's error, so it may not be stable at all. Only the nearest neighbours are listed, so longer bonds may be left out."]}, "run_times": {"this_property": ["Our DFT code, r²SCAN single point, 2 runs (68 atoms): 13 s (8 k-points) and 27 s (36 k-points) on 16 vCPUs (AMD EPYC).", "Our DFT code, r²SCAN single point with band energies, 3 runs (68 atoms): from 19 s (8 k-points, bands at 3 k-points) to 44 s (8 k-points, bands at 21 k-points) on 16 vCPUs (AMD EPYC), summing to 94 s.", "Our DFT code, HSE06 single point (68 atoms, 2 k-points): 6.5 min on 32 vCPUs (AMD EPYC).", "Our DFT code, r²SCAN DFPT Γ-point phonons, permittivity and Born charges with their ground state (68 atoms, 3×3×3 k-mesh, further k-points of its own for the field's response): 12 min on 16 vCPUs (AMD EPYC).", "pydefect, finite-size charge corrections, 14 runs: 2 to 4 s each on 4 vCPUs, summing to 38 s.", "Its runs, timed or not, include those on the perfect crystal, and any on an element, but not those behind its hull of competing phases."]}}